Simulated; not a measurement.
{"formula": "Ba3SrCl8", "space_group": "I4/mmm", "property": "Bader charges", "method": {"name": "r²SCAN+rVV10, with Bader's analysis of the density", "program": "our DFT code", "known_error": "In our tests on over 100 crystals, our DFT code's and VASP's mean charges of an element differed by 0.01 e in the median, and by about 0.3 e at most, in perchlorates, where our DFT code's match a calculation with all the electrons."}, "notes": ["A Bader charge is not an oxidation state: in a salt it's usually smaller, and in an alloy it also counts how the atoms share the space.", "Our own script averages the atoms' charges, and gives any maximum of the density on a bond between two like atoms of a non-metal or metalloid to those atoms.", "The remaining notes are on the crystal's structure and ground state.", "The gap of a halide in r²SCAN+rVV10 is typically 25 to 35% too narrow, by our tests."], "structure": {"cell": {"a": 7.208, "c": 14.407}, "sites": [["Ba", "2a", 0, 0, 0], ["Ba", "4d", 0, 0.5, 0.25], ["Sr", "2b", 0, 0, 0.5], ["Cl", "16m", 0.2443, 0.2443, 0.3777]], "relaxed_in": "r²SCAN+rVV10", "starting_structure": "a calculated one from the Alexandria database"}, "values": {"mean_charges_e": {"Ba": 1.62, "Sr": 1.67, "Cl": -0.82}, "mean_basin_volumes_Å3": {"Ba": 26.2, "Sr": 19.2, "Cl": 32.7}}, "ground_state": {"method": "r²SCAN+rVV10", "program": "our DFT code", "energy_above_hull_meV_per_atom": 22, "magnetic_order": "none"}, "notes_on_the_results": {"notes": ["The basins leave out 4% of the cell, where the density is under 0.001 electrons per bohr³."]}, "run_times": {"this_property": ["Our DFT code, r²SCAN+rVV10 single point with Bader charges (12 atoms, 5×5×5 k-mesh): 37 s on 4 vCPUs (Intel Xeon)."]}}